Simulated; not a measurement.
{"formula": "Hf3O3N2", "space_group": "Cm", "property": "point defect", "of": {"defect": "N on O's site", "site": ["O", "2a", 0.1689, 0, 0.866]}, "method": {"name": "r²SCAN supercell at one k-point, searched from several starting structures in PBEsol, relaxed in VASP, given its energies by single points in our DFT code, corrected for its size, and set against HSE06's band edges", "program": "VASP 6.6.1 for the supercells' structures, with our DFT code for their energies, our DFT code for the band edges and the permittivity, and pydefect 0.10.1 for the correction", "known_error": "This sort of defect wasn't checked systematically, but donors' levels deeper than 0.1 eV were 0.4 eV from measured ones on average, and anion vacancies' 0.6 eV, and localised holes were up to 0.8 eV too deep; formation energies were 0.5 eV off for Schottky and Frenkel pairs, nearly all in halides, and a like calculation of neutral oxygen vacancies was 0.8 eV off. All those tests but the oxygen vacancies' had VASP's energies for the supercells, and not our DFT code's. The cells weren't relaxed again in our DFT code, which would usually change the energies only slightly."}, "notes": ["The remaining notes are on the crystal's structure and ground state.", "The gap in r²SCAN is typically 20 to 30% too narrow, by our tests."], "caution": "Some of these results are doubtful; see the notes after them.", "structure": {"cell": {"a": 10.465, "b": 4.037, "c": 10.541, "beta": 90.37}, "sites": [["Hf", "2a", 0, 0, 0], ["Hf", "2a", 0.0023, 0, 0.378], ["Hf", "2a", 0.0527, 0, 0.6809], ["Hf", "2a", 0.6686, 0, 0.1891], ["Hf", "2a", 0.7135, 0, 0.5004], ["Hf", "2a", 0.7164, 0, 0.8716], ["O", "2a", 0.1076, 0, 0.1846], ["O", "2a", 0.1689, 0, 0.866], ["O", "2a", 0.8147, 0, 0.3211], ["O", "2a", 0.8191, 0, 0.0563], ["O", "2a", 0.9043, 0, 0.5531], ["O", "2a", 0.9083, 0, 0.8248], ["N", "2a", 0.1591, 0, 0.5114], ["N", "2a", 0.5565, 0, 0.3553], ["N", "2a", 0.5621, 0, 0.0102], ["N", "2a", 0.6225, 0, 0.6931]], "relaxed_in": "r²SCAN", "starting_structure": "a calculated one from the Alexandria database"}, "values": {"host_band_gap_eV": 4.43, "stable_charges": [0, -1], "further_charges_may_be_stable": true, "transition_levels": [{"charges": "0/-1", "above_valence_band_eV": 0.49, "below_conduction_band_eV": 3.94}], "formation_energy_with_fermi_level_at_valence_band_top_eV": {"0": 1.84, "-1": 2.33}, "formation_energy_with_fermi_level_in_mid_gap_eV": 0.12, "growth_for_these_energies": {"favours_the_defect": "most", "chemical_potentials_from_elements_at_0_K_eV": {"N": -1.03, "O": -4.17}, "in_equilibrium_with": ["N₂ gas at 1000 K and 1 bar", "solid Hf₂ON₂ from the Materials Project"]}, "opposite_growth": {"chemical_potentials_from_elements_at_0_K_eV": {"N": -1.79, "O": -4.68}, "in_equilibrium_with": ["solid HfO₂ from the Materials Project", "solid HfN from OQMD"], "adds_to_formation_energy_eV": 0.25}, "unpaired_electrons": {"0": 1, "-1": 0}}, "ground_state": {"method": "r²SCAN", "program": "our DFT code", "energy_above_hull_meV_per_atom": 20, "magnetic_order": "none"}, "notes_on_the_results": {"notes": ["Charges from +1 to −1 were calculated, in a supercell of 80 atoms whose images lie 10.5 Å apart. There, at one mean-value k-point, away from Γ, VASP relaxed nine defect structures with PBEsol, and then, with r²SCAN, the best at each charge that the defect held. A relaxation stops, often at its first step in the second functional, once it is predicted to gain under 4 meV more in the first or 8 meV in the second, and that gain is counted. One that runs out of steps may have up to 50 meV left. The size correction (after Kumagai and Oba) uses a static permittivity of 12 to 22 by axis. Of three sites it is on the one that is lowest at a charge of −1, by 0.62 and 0.89 eV in PBEsol. Its other charges were started only there, and on another site its levels may differ. Of the six sites that O has, only three were calculated.", "Aligned by the mean electrostatic potential, HSE06's valence-band top lies 0.47 eV below r²SCAN's, and its conduction-band bottom 0.34 eV above r²SCAN's, whose gap is 3.62 eV with the supercell's settings. These values leave out spin–orbit coupling, which narrows the ground state's gap by 0.03 eV. Unless it is said below, a deep level stays put while those edges move, so its depth changes by that edge's shift.", "The formation energies and levels are from single points in our DFT code with r²SCAN, at the same k-point, on the structures that VASP relaxed: the perfect cell's and the defect's at charges of +1 and −1, and also as the trapped hole distorts it. The elements' energies are our DFT code's too, as the chemical potentials are. The structures, the spins, the orbitals that decide which states count and the relaxation that follows a capture are VASP's. So are r²SCAN's own gap and band edges above, and the energy by which the perfect crystal traps a carrier, which therefore compares only roughly with the energies here.", "At the level (0/−1) the hole is localised on and around one N (one with 4 Hf neighbours), though it is at the point of spreading. Its energy is taken from the orbital that it empties, in the distorted cell with that orbital filled, since r²SCAN would spread it out, and moves with the valence-band top from r²SCAN to HSE06. In our tests holes that spread this far over their neighbours came out 0.2 to 0.3 eV too deep in a cell of the usual size. It isn't known whether the defect can turn positive, since no starting structure put a second hole into the first one's distortion.", "At a charge of −1, it has 4 Hf at 2.04 to 2.21 Å, where O had 4 Hf at 2.08 to 2.29 Å. At a charge of 0 the defect has the localised hole. 18% of its orbital is on one N, with 17% on another N nearby. The first N's 4 bonds to Hf, of 2.10 to 2.14 Å, lengthen by between 0.02 and 0.04 Å.", "These energies put the crystal 1 meV per atom above its competing phases of other formulas, which is within the functional's error, so it is taken as level with them, which narrows the chemical potentials' range or fixes them.", "The following capture's numbers are only for information, and aren't settled, since the carrier is loosely trapped, and in GaN such a one's emission came out 0.8 eV too low. At a charge of 0 the defect can capture an electron from the conduction-band bottom, which frees 3.94 eV. The atoms then move, by 1.7 amu^½ Å in mass-weighted distance, and give 0.50 eV to phonons, so the emission peaks at 3.44 eV. Of that relaxation, 0.22 eV is the correction for the cell's size, mostly for the ions' polarisation beyond it. The motion and its forces are only those within the cell. By the forces that set off that motion, the phonons' mean energy is 58 meV, and so the Huang–Rhys factor is 8.6. That makes the band 0.40 eV wide at half its height in the cold, and 0.45 eV at 300 K. The two states' parabolas cross 5.9 eV up, which is the classical barrier to capture without light. Any error in HSE06's gap passes into these energies.", "By this method a hole also traps itself in the perfect crystal, by perhaps 0.27 eV, so no more than the rest of its depth binds it to the defect.", "With the Fermi level at the valence-band top, the formation energy is 3.49 eV at a charge of +1. By these runs that charge is never stable, and in a larger cell the defect may not keep it.", "N₂ and O₂ are taken as no richer than at 1000 K and 1 bar, and all else is at 0 K. With the Fermi level less than 2.10 eV below the conduction-band bottom its energy is below zero, so it would form until it had pushed the Fermi level back.", "Only the nearest neighbours are listed, so longer bonds may be left out. HSE06 often makes so wide a gap too narrow, by a few tenths of an eV or, in the widest, by over 2 eV, so levels may lie further from one edge or both than is given, and one just inside the true gap may be missed. The edges' error also passes into the formation energies of charged states, and of those with a shallow or localised carrier.", "The remaining notes are on the crystal's structure and ground state.", "The crystal lies 20 meV per atom above another structure of this formula, one from our own calculations in space group Cmc2_1."]}, "run_times": {"this_property": ["Our DFT code, r²SCAN single point, 5 runs: from 20 s (16 atoms, 48 k-points) to 3.0 min (80 atoms, 1 k-point) on 4 vCPUs, summing to 7.3 min.", "Our DFT code, HSE06 single point with band energies (16 atoms, 24 k-points, bands at 3 k-points): 87 s on 16 vCPUs (AMD EPYC).", "Our DFT code, r²SCAN single point with band energies, 2 runs (16 atoms, 98 k-points): 25 s (bands at 4 k-points) and 76 s (bands at 15 k-points) on 4 vCPUs.", "Our DFT code, r²SCAN DFPT Γ-point phonons, permittivity and Born charges with their ground state (16 atoms, 48 k-points, further k-points of its own for the field's response): 89 s on 16 vCPUs (AMD EPYC).", "pydefect, finite-size charge corrections, 16 runs: 2 to 4 s each on 4 vCPUs, summing to 37 s.", "Its runs, timed or not, include those on the perfect crystal, and any on an element, but not those behind its hull of competing phases."]}}